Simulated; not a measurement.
{"formula": "Ba2MgZnAs4", "space_group": "I-4m2", "property": "Seebeck coefficient against doping and temperature", "of": {"carriers": "holes"}, "method": {"name": "Boltzmann equation at a constant relaxation time, on HSE06's bands with spin–orbit coupling, as our own script fitted them to its levels and r²SCAN's", "program": "The DFT code and BoltzTraP2 26.3.1", "known_error": "In our tests on five undoped semimetals at 300 K, it had the wrong sign in two, and missed the measured coefficients by 8 to 79 μV/K, while it gave another, Fe₂VAl, a false gap of about 1 eV. In later tests with the DFT code on ScAs and WSi₂, whose bands overlap by over 1 eV, it had the right signs, and missed their small coefficients by up to 7 μV/K. Our only test on a doped crystal whose bands overlap by over 0.1 eV in r²SCAN was Cu₃SbSe₄, which is really a semiconductor, and there it missed measured coefficients by up to 370 μV/K."}, "notes": ["BoltzTraP2 interpolated the bands from 603 k-points that symmetry leaves distinct, and misses further points near the edges by about 18 meV.", "Each mass is that of one parabolic band with as many holes and the same conductivity or Seebeck coefficient. Those are of the holes alone, and count the undoped crystal's own among them.", "While one sign of carrier conducts, the coefficient depends on how the relaxation time changes with energy, and not on its length. The second set of values has scattering in proportion to the density of states, which in doped crystals missed measurements by more, nearly always falling short, and sometimes had the wrong sign. Among undoped semimetals it had the measured sign in CoSi, NbP, NbAs, TaAs and ScAs, but on r²SCAN's bands not in Fe₂VAl.", "Doping only moves the Fermi level in the static crystal's bands, which is crude at 10²¹ per cm³. Phonon drag and polarons are left out, and whether the crystal can be so doped or so heated isn't calculated."], "caution": "Some of these results are doubtful; see the notes after them.", "values": {"seebeck_coefficient_microvolt_per_K": null}, "structure": {"cell": {"a": 4.15, "c": 23.654}, "sites": [["Ba", "4e", 0, 0, 0.1108], ["Mg", "2c", 0, 0.5, 0.25], ["Zn", "2d", 0, 0.5, 0.75], ["As", "4e", 0, 0, 0.3161], ["As", "4f", 0, 0.5, 0.5002]], "relaxed_in": "r²SCAN+rVV10", "starting_structure": "a calculated one from the Open Quantum Materials Database"}, "ground_state": {"method": "r²SCAN+rVV10", "program": "dft", "energy_above_hull_meV_per_atom": 63, "magnetic_order": "none"}, "notes_on_the_results": {"notes": ["The interpolation misses further points near the edges by about 18 meV, which is more than our check allows. So the figures are only a guide, and aren't counted as this crystal's values.", "The bands are r²SCAN's, corrected by a fit to HSE06's own levels at 48 k-points. Near the edges the fit misses a point that is left out of it by about 12 meV, on average.", "The bands have an overlap of 0.19 eV, against an overlap of 0.16 eV in r²SCAN with spin–orbit coupling. A narrow gap or an overlap can change much with the method, and these results with it.", "Within 0.3 eV of their top, the valence bands have maxima at a point near k = (0.21, 0.21, 0.92) (4 valleys), at a point near k = (0.04, 0.04, 1) (4 valleys, 0.28 eV lower) and at a point near k = (0.42, 0.05, 0.41) (8 valleys, 0.29 eV lower). Here k is in the reciprocal axes of the conventional cell. Valleys with a barrier of under 15 meV between them count as one.", "If the real crystal has a gap, even HSE06 may leave it too narrow or closed, since the structure was relaxed without one, which can move the bonds that set it.", "The undoped crystal's own electrons and holes change the coefficient by 10 μV/K or more up to 10²⁰ per cm³ at 300 K, up to 10²⁰ at 600 K and up to 10²¹ at 900 K, and the second set's often at heavier doping and lower temperature too. Those values, of which some even have their sign reversed, hang on the overlap, and on giving electrons and holes the same relaxation time.", "The undoped values hang on the overlap, and the coefficient above all on the assumption that electrons and holes have the same relaxation time.", "The values without an axis are for grains of all orientations side by side. It can conduct under 5% as well along c as it does at best, so the coefficient there is of little use, and a few carriers of the other sign can set it.", "The highest power factor is sought among the dopings of 10¹⁷ to 10²¹ per cm³ that give the coefficient the carriers' own sign, and leave the Fermi level within 0.5 eV of the overlap. At 300, 600 and 900 K its coefficient is under 100 μV/K in size, so the carriers' own conduction of heat would leave a poor thermoelectric.", "The remaining notes are on the crystal's structure and ground state.", "The ground state's bands, in r²SCAN+rVV10, touch or overlap only slightly, and that functional can close a real gap."]}, "run_times": {"this_property": ["r²SCAN single point, 2 runs (8 atoms): 7 s (49 k-points) and 36 s (576 k-points) on 4 vCPUs (Intel Xeon).", "r²SCAN single point with band energies, 3 runs (8 atoms, 256 k-points): from 38 s (bands at 59 k-points) to 71 s (bands at 106 k-points) on 4 vCPUs (Intel Xeon), summing to 2.7 min.", "r²SCAN single point with band energies (8 atoms, 256 k-points, bands at 347 k-points): 46 s on 16 vCPUs (Intel Xeon).", "r²SCAN+SOC single point with band energies, 9 runs (8 atoms, 256 k-points): from 9 s (bands at 6 k-points) to 68 s (bands at 131 k-points) on 16 vCPUs, summing to 4.6 min.", "Gaussian-process model of a hybrid's correction to the bands, 4 runs: 4 s each on 4 vCPUs (AMD EPYC), summing to 16 s.", "HSE06+SOC single point with band energies, 3 runs (8 atoms, 25 k-points, light settings): from 2.9 min to 3.7 min (both of those: bands at 12 k-points) on 16 vCPUs (Intel Xeon), summing to 10 min.", "BoltzTraP2, band interpolation and Boltzmann transport (8 atoms, 12 bands, 603 irreducible k-points): 23 s on 4 vCPUs (AMD EPYC).", "BoltzTraP2, band interpolation and search for valleys (8 atoms, 12 bands, 603 irreducible k-points): 19 s on 4 vCPUs (AMD EPYC).", "Together these used 4.4 vCPU-hours."]}}